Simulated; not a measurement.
{"formula": "PuNi", "space_group": "Cmcm", "property": "orbital make-up of the electronic states", "method": {"name": "r²SCAN, with Löwdin's projections of the states", "program": "our DFT code", "known_error": "In our tests on 61 crystals, our DFT code and VASP agreed within 0.05 eV on a centre and 1 point on a share nine times in ten, but another choice of orbitals often changes a share by 10 to 60% of itself, and typically moves a centre by 0.1 eV, or by 0.3 for an early metal's d and 0.7 for a metal's p."}, "notes": ["Our DFT code projects the states on free atoms' orbitals, made orthogonal by Löwdin's method, and our own script averages over energy, so counts and shares are approximate.", "A shell's centre is the mean energy of the middle 80% of its filled states, over all its element's atoms, and its marks are the means around their 10% and 90% points. Its count includes its share of the bonds, so a formally empty shell has one too.", "Energies are from the Fermi level, and states are counted down to −12 eV, or −17 for Pu 6d. A shell may have gaps between its marks, so its centre is a mean and needn't be a level. Weight in a distant band can pull a mark far out, and the centre too.", "In reality the 5f states of Pu are much changed by spin–orbit coupling and by correlation, which are left out, so their figures are only a rough guide.", "Densities of states are of both spins, and are converged to about 5%, except beside narrow peaks and in dips. Those at the Fermi level are averaged over about 0.1 eV, so beside a steep edge they take in its tail.", "The rest of the states lies in shells that aren't named, such as most elements' outer s, or in no orbital, as between the atoms. Most metals' empty p shells aren't projected on, so their neighbours' counts and shares take in part of that weight.", "The d shell of Pu is wide enough to take in part of the neighbours' states, so its weight in the filled states and at the Fermi level can be too high.", "The remaining notes are on the crystal's structure and ground state.", "A partly filled 5f shell has several states in r²SCAN, and a calculation can end in one that is up to 0.1 eV per atom above the lowest, with another gap and another ranking of the magnetic orders. In our tests, r²SCAN's volumes for metals with moments on plutonium ran from 6% too small to 10% too large.", "The ground state's moments on plutonium are the spins alone, without the orbital moments that spin–orbit coupling brings. The real moments on plutonium, and their order, may be quite different, and in many such metals they vanish.", "DFT can miss strong correlation in the 5f bands of plutonium, so the real states at the Fermi level may be quite different.", "r²SCAN can give a metal moments that are too large, or that the real one lacks, and can choose the wrong order."], "structure": {"cell": {"a": 3.66, "b": 11.001, "c": 3.897}, "sites": [["Pu", "4c", 0, 0.1458, 0.25], ["Ni", "4c", 0, 0.4326, 0.25]], "relaxed_in": "r²SCAN", "starting_structure": "a calculated one from the Materials Project"}, "values": {"filled_shells": {"Pu 6d": {"electrons_per_atom": 2.5, "centre_eV": -2.36, "lower_mark_eV": -4.1, "upper_mark_eV": -0.5}, "Pu 5f": {"electrons_per_atom": 5.3, "centre_eV": -1.19, "lower_mark_eV": -2.2, "upper_mark_eV": -0.3}, "Ni 3d": {"electrons_per_atom": 8.8, "centre_eV": -2.14, "lower_mark_eV": -3.1, "upper_mark_eV": -1.0}}, "states_at_the_fermi_level_per_eV_per_atom": 1.56, "mean_states_per_eV_per_atom_in_ranges_from_the_fermi_level": {"−1.5 to 0 eV": 2.29, "−0.3 to 0 eV": 1.57, "0 to 0.3 eV": 1.91, "0 to 1.5 eV": 1.39}, "shares_at_the_fermi_level_percent": {"Pu 5f": 68, "Pu 6d": 16, "Ni 3d": 10, "the rest": 6}, "states_at_the_fermi_level_per_eV_per_atom_of_its_element": {"Pu 6d": 0.49, "Pu 5f": 2.12, "Ni 3d": 0.31}}, "ground_state": {"method": "r²SCAN", "program": "our DFT code", "energy_above_hull_meV_per_atom": 29, "magnetic_order": "ferromagnetic"}, "notes_on_the_results": {"notes": ["Within 1.5 eV of the Fermi level the density of states, per eV and atom and averaged over about 0.1 eV, is highest (3.83) at −1.40 eV. Within 1.5 eV of the Fermi level it is lowest (0.92) at +0.85 eV."]}, "run_times": {"this_property": ["Our DFT code, r²SCAN single point with density of states (4 atoms, 900 k-points, 6,137-point k-mesh for the density of states, spin-polarised): 63 s on 16 vCPUs (AMD EPYC)."]}}